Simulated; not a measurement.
{"formula": "Hg2GaCl", "space_group": "P2_1/m", "property": "electric field gradients and quadrupole couplings", "method": {"name": "r²SCAN+rVV10", "program": "dft", "known_error": "These runs use's own PAW data, which differ from the ground state's."}, "notes": ["The gradients are for atoms at rest. Vzz is the tensor's principal value of largest size. A coupling is the size of eQVzz/h, for the isotope's tabulated quadrupole moment Q (Stone, IAEA, INDC(NDS)-0833, 2021). A site's number counts its element's sites in the structure's order.", "Spin–orbit coupling is left out, which can move the gradients at and beside Hg. In our tests it moved some heavy elements' by next to nothing, and Bi's in Bi₂Se₃ by over half."], "caution": "Some of these results are doubtful; see the notes after them.", "structure": {"cell": {"a": 4.477, "b": 4.009, "c": 11.261, "beta": 95.77}, "sites": [["Hg", "2e", 0.1282, 0.25, 0.1338], ["Hg", "2e", 0.3694, 0.25, 0.8769], ["Ga", "2e", 0.7264, 0.25, 0.6412], ["Cl", "2e", 0.7167, 0.25, 0.4104]], "relaxed_in": "r²SCAN+rVV10", "starting_structure": "a calculated one from the Alexandria database"}, "values": {"sites": {"Hg1": {"Vzz_1e21_V_per_m2": 16.0, "asymmetry": 0.42, "Vzz_axis": "at 85° to its shortest bond (to Hg)", "isotope": "201Hg", "quadrupole_coupling_size_MHz": 150, "highest_NQR_line_MHz": 77.2}, "Hg2": {"Vzz_1e21_V_per_m2": 17.1, "asymmetry": 0.35, "Vzz_axis": "at 85° to its shortest bond (to Hg)", "isotope": "201Hg", "quadrupole_coupling_size_MHz": 160, "highest_NQR_line_MHz": 81.5}, "Ga": {"Vzz_1e21_V_per_m2": -5.45, "asymmetry": 0.06, "isotope": "69Ga", "quadrupole_coupling_size_MHz": 22.5, "highest_NQR_line_MHz": 11.3}, "Cl": {"Vzz_1e21_V_per_m2": 1.69, "asymmetry": 0.03, "isotope": "35Cl", "quadrupole_coupling_size_MHz": 3.34, "highest_NQR_line_MHz": 1.67}}}, "ground_state": {"method": "r²SCAN+rVV10", "program": "dft", "energy_above_hull_meV_per_atom": 111, "magnetic_order": "none"}, "notes_on_the_results": {"notes": ["At Ga and Cl, a coarser mesh of k-points may change the gradient by up to a quarter, or by 0.04 × 10²¹ V/m² where it is small.", "We haven't compared a gradient at Hg1 and Hg2 with measurement, so the known error doesn't cover it.", "The remaining notes are on the crystal's structure and ground state.", "The crystal's relaxation moved far from the starting structure."]}, "run_times": {"this_property": ["r²SCAN+rVV10 single point with electric field gradients (8 atoms, 1,980 k-points): 81 s on 16 vCPUs (Intel Xeon).", "r²SCAN+rVV10 single point with electric field gradients on a coarser k-mesh as a check (8 atoms, 924 k-points): 58 s on 4 vCPUs (Intel Xeon).", "Together these used 25 vCPU-minutes."]}}